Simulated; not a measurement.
{"material": "Hf0.75Zr0.25O2 with Al on 6.25% of the cation sites and compensating vacancies on 1.56% of the O sites, stress-free", "wanted": "its permittivity, stiffness and piezoelectric constants", "series": ["Fluorite oxides with 2 Al on cation sites and 1 anion vacancy, in a cell of 32 formula units, stress-free: the host changes", "Hf0.75Zr0.25O2 with 2 X on cation sites and 1 anion vacancy, in a cell of 32 formula units, stress-free: the element X changes", "Hf0.75Zr0.25O2 with 2n Al on cation sites and n anion vacancies, in a cell of 32 formula units, stress-free: the number n changes"], "method": "Plane-wave PAW DFT in our DFT code, at 0 K, in a neutral periodic cell of 32 formula units, Hf23Zr7Al2O63, with a smooth cutoff centred at 570 eV (510 in HSE06). Structures were searched with the learned potential PET-MAD, and relaxed on the forces of r²SCAN+rVV10. The cations are in one fixed quasi-random arrangement. Vacancies and guest anions are on the lowest sites that a search of each stress-free phase found. The search for the tetragonal phase leans against forms in which Hf and Zr lose their eighth bond, so such a form can lie lower. The cell's edges are relaxed and its angles held, but for the monoclinic one. Values in r²SCAN, PBEsol, LDA and HSE06 are each relaxed again in that functional, on its own lattice. Gaps are between the last filled and the first empty level on four k-points that include Γ, after a search for lower electronic states. Optical permittivities and Born charges are by perturbation theory, on k-points that our DFT code refines. The ions' harmonic response, the stiffness and the Berry phases are by finite differences on the k-point (¼, ¼, ¼), and in HSE06 on those four points.", "definitions": "Permittivities are relative and at fixed strain, stiffnesses are at fixed field, and piezoelectric constants are the proper ones. All are those of one domain, with no part from moving walls, hopping defects or a change of phase. Axes 1, 2 and 3 are x, y and z, which lie along or near each cell's a, b and c. In the polar phase a is the long axis, and c points along the polarisation as counted from the fluorite structure. The tetragonal phase has a cell like the fluorite's, and its fourfold axis is that of its largest shift, which is usually a. d33f is along c, with the plane across it clamped. A mean is a third of the trace. The effective polar frequency is that at which one vibration with all the Born charges' strength would give the ions' part of the permittivity. The shifts are means along axis 3, for a field or a strain along it, and linearity is tested only there. Coordinations are Hoppe's effective ones.", "known_errors": ["Mean errors of r²SCAN+rVV10 against measurements at room temperature, with marks that were set beforehand: monoclinic and polar fluorites' static permittivity, 17% on 4 values (mark 25%); bulk yttria-stabilised zirconia's static permittivity, 21% on 4 values (mark 20%) and 44% on 1 change with doping, which misses; doped tetragonal and cubic films' static permittivity, 41% on 6 values (mark 25%), which misses; yttria-stabilised zirconia's optical permittivity, 9% on 1 value (mark 10%).", "For HfO2 and its alloys alone, the sizes were off by these amounts: static permittivity −31 to +145% (8 values).", "For ZrO2 and its alloys alone, the sizes were off by these amounts: static permittivity −11 to +27% (6 values); optical permittivity +9% (1 value).", "Laboratories differ by up to about half on these permittivities. Stiffnesses, piezoelectric constants, strained films and uncompensated vacancies weren't checked against measurements.", "Against denser k-meshes, in one or two doped cells, the semilocal permittivities, stiffnesses and e33 moved by 0.2% at most, and the shears' e by under 2%, but the one k-point splits tetragonal HfO2's two equal principal values by up to 6%.", "In 16 polar cells VASP, along our DFT code's patterns of shifts, differed on average by 2.9% in the ions' part of ε33, 3.7% in e33 and 0.6% in C33.", "In 3 doped hafnias, the standard deviation between two or three quasi-random arrangements was 0 to 2% in the monoclinic phase's mean static permittivity, 1 to 5% in the polar one's, 18 to 39% in the tetragonal one's and 7 to 43% in e33.", "In 5 doped zirconias, the standard deviation between two or three quasi-random arrangements was 0 to 1% in the monoclinic phase's mean static permittivity, 1 to 10% in the polar one's, 2 to 7% in the tetragonal one's and 3 to 32% in e33."], "doubts": ["Some of these results are doubtful; see the notes after them."], "phases": {"polar orthorhombic (Pca2₁)": {"mean_static_permittivity": {"r²SCAN+rVV10": 23.8, "r²SCAN": 24.1, "PBEsol": 25.2, "LDA": 24.1, "HSE06": 23.2}, "static_permittivity_11_22_33": {"r²SCAN+rVV10": [19.5, 24.1, 27.7], "r²SCAN": [19.8, 25.2, 27.3], "PBEsol": [20.9, 25.7, 28.8], "LDA": [20.2, 24.3, 28.0], "HSE06": [19.1, 24.2, 26.4]}, "mean_optical_permittivity": {"r²SCAN+rVV10": 4.7, "r²SCAN": 4.68, "PBEsol": 5.11, "LDA": 5.13, "HSE06": 4.39}, "e33_C_per_m2": {"r²SCAN+rVV10": -1.43, "r²SCAN": -1.2, "PBEsol": -1.45, "LDA": -1.44, "HSE06": -1.18}, "e31_C_per_m2": {"r²SCAN+rVV10": -1.83, "r²SCAN": -1.92, "PBEsol": -1.9, "LDA": -1.33, "HSE06": -1.89}, "e32_C_per_m2": {"r²SCAN+rVV10": -1.65, "r²SCAN": -1.49, "PBEsol": -1.64, "LDA": -1.59, "HSE06": -1.42}, "e15_C_per_m2": {"r²SCAN+rVV10": -0.34, "r²SCAN": -0.34, "PBEsol": -0.41, "LDA": -0.27, "HSE06": -0.34}, "e24_C_per_m2": {"r²SCAN+rVV10": 0.87, "r²SCAN": 0.88, "PBEsol": 0.87, "LDA": 0.92, "HSE06": 0.78}, "d33_pm_per_V": {"r²SCAN+rVV10": -2.1, "r²SCAN": -1.3, "PBEsol": -2.3, "LDA": -2.2, "HSE06": -1.3}, "d31_pm_per_V": {"r²SCAN+rVV10": -4.8, "r²SCAN": -5.2, "PBEsol": -5.5, "LDA": -2.3, "HSE06": -5.3}, "d32_pm_per_V": {"r²SCAN+rVV10": -2.1, "r²SCAN": -1.8, "PBEsol": -2.0, "LDA": -2.6, "HSE06": -1.6}, "d15_pm_per_V": {"r²SCAN+rVV10": -6.3, "r²SCAN": -5.9, "PBEsol": -8.5, "LDA": -4.4, "HSE06": -5.9}, "d24_pm_per_V": {"r²SCAN+rVV10": 12.2, "r²SCAN": 11.9, "PBEsol": 13.3, "LDA": 13.0, "HSE06": 10.1}, "d33f_pm_per_V": {"r²SCAN+rVV10": -3.88, "r²SCAN": -3.09, "PBEsol": -4.31, "LDA": -3.79, "HSE06": -2.99}, "C11_C22_C33_GPa": {"r²SCAN+rVV10": [332, 394, 401], "r²SCAN": [315, 392, 401], "PBEsol": [321, 376, 383], "LDA": [361, 398, 404], "HSE06": [308, 399, 406]}, "C23_C13_C12_GPa": {"r²SCAN+rVV10": [133, 98, 130], "r²SCAN": [132, 93, 123], "PBEsol": [128, 97, 127], "LDA": [139, 117, 148], "HSE06": [132, 87, 120]}, "C44_C55_C66_GPa": {"r²SCAN+rVV10": [74, 61, 104], "r²SCAN": [75, 60, 99], "PBEsol": [68, 57, 99], "LDA": [73, 68, 109], "HSE06": [78, 58, 100]}, "Hill_bulk_and_shear_moduli_GPa": {"r²SCAN+rVV10": [202, 93], "r²SCAN": [197, 92], "PBEsol": [194, 87], "LDA": [217, 95], "HSE06": [196, 93]}, "gap_eV": {"r²SCAN+rVV10": 4.12, "r²SCAN": 4.15, "PBEsol": 3.67, "LDA": 3.66, "HSE06": 5.31}, "lattice_constants_A": {"r²SCAN+rVV10": [5.233, 5.007, 5.041], "r²SCAN": [5.255, 5.019, 5.055], "PBEsol": [5.226, 5.005, 5.038], "LDA": [5.175, 4.967, 4.995], "HSE06": [5.249, 5.018, 5.053]}, "what_explains_them_in_r²SCAN+rVV10": {"volume_per_cation_site_A3": 33.03, "density_g_per_cm3": 9.121, "by_element": {"Al": {"coordination": 5.0, "bond_A": 1.9, "bader_charge_e": 2.59, "mean_born_charge_e": 3.35, "shift_against_O_pm_per_MV_per_cm": 1.15, "shift_against_O_pm_per_percent_of_strain": -1.96}, "Hf": {"coordination": 6.6, "bond_A": 2.124, "bader_charge_e": 2.73, "mean_born_charge_e": 5.17, "shift_against_O_pm_per_MV_per_cm": 1.0, "shift_against_O_pm_per_percent_of_strain": -0.95}, "Zr": {"coordination": 6.6, "bond_A": 2.133, "bader_charge_e": 2.68, "mean_born_charge_e": 5.26, "shift_against_O_pm_per_MV_per_cm": 0.88, "shift_against_O_pm_per_percent_of_strain": -1.03}, "O": {"coordination": 3.3, "bond_A": 2.109, "bader_charge_e": -1.38, "mean_born_charge_e": -2.58}}, "largest_shear_stress_that_the_held_shape_leaves_GPa": 0.8, "anions'_mean_polar_shift_A": 0.24, "vacancies'_and_guest_anions'_sites": [{"what": "anion vacancy", "bonded_sites": ["Al", "Hf", "Zr"], "nearest_dopant_A": 2.1}], "effective_polar_frequency_per_cm": 291, "ions'_part_of_the_permittivity_33": {"linear": 23.1, "between fields of ±1 MV/cm": 23.1}, "with_the_ions_clamped": {"e33_C_per_m2": 0.55, "C33_GPa": 454}, "ions'_part_of_e33_C_per_m2": {"linear": -1.98, "between strains of ±0.5%": -1.99}}}, "tetragonal (P4₂/nmc)": {"mean_static_permittivity": {"r²SCAN+rVV10": 43.1, "r²SCAN": 48.7, "PBEsol": 52.5, "LDA": 38.8, "HSE06": 44.8}, "static_permittivity's_principal_values": {"r²SCAN+rVV10": [20.9, 44.3, 64.2], "r²SCAN": [21.0, 47.5, 77.5], "PBEsol": [22.0, 46.7, 88.7], "LDA": [22.1, 42.2, 52.2], "HSE06": [22.5, 46.4, 65.5]}, "mean_optical_permittivity": {"r²SCAN+rVV10": 4.71, "r²SCAN": 4.68, "PBEsol": 5.12, "LDA": 5.14, "HSE06": 4.4}, "gap_eV": {"r²SCAN+rVV10": 4.62, "r²SCAN": 4.67, "PBEsol": 4.09, "LDA": 4.06, "HSE06": 5.87}, "lattice_constants_A": {"r²SCAN+rVV10": [5.17, 5.051, 5.055], "r²SCAN": [5.193, 5.062, 5.066], "PBEsol": [5.161, 5.049, 5.052], "LDA": [5.103, 5.008, 5.011], "HSE06": [5.183, 5.06, 5.062]}, "share_of_Hf_and_Zr_with_eight_bonds_of_those_that_vacancies_allow": {"r²SCAN+rVV10": 0.65, "r²SCAN": 0.61, "PBEsol": 0.61, "LDA": 0.69, "HSE06": 0.61}, "no_value": {"r²SCAN+rVV10": "It's unstable against some strain, so nothing that rests on its stiffness is given."}, "what_explains_them_in_r²SCAN+rVV10": {"volume_per_cation_site_A3": 33.01, "density_g_per_cm3": 9.128, "by_element": {"Al": {"coordination": 4.2, "bond_A": 1.825, "bader_charge_e": 2.58, "mean_born_charge_e": 3.09, "shift_against_O_pm_per_MV_per_cm": 1.39}, "Hf": {"coordination": 6.5, "bond_A": 2.126, "bader_charge_e": 2.73, "mean_born_charge_e": 5.22, "shift_against_O_pm_per_MV_per_cm": 2.43}, "Zr": {"coordination": 6.6, "bond_A": 2.144, "bader_charge_e": 2.69, "mean_born_charge_e": 5.3, "shift_against_O_pm_per_MV_per_cm": 1.9}, "O": {"coordination": 3.1, "bond_A": 2.104, "bader_charge_e": -1.38, "mean_born_charge_e": -2.59}}, "largest_shear_stress_that_the_held_shape_leaves_GPa": 1.7, "anions'_mean_tetragonal_shift_along_a_b_c_A": [0.29, 0.01, 0.06], "vacancies'_and_guest_anions'_sites": [{"what": "anion vacancy", "bonded_sites": ["Al", "Hf", "Hf", "Zr"], "nearest_dopant_A": 2.1}], "effective_polar_frequency_per_cm": 205, "ions'_part_of_the_permittivity_33": {"linear": 57.7, "between fields of ±1 MV/cm": 53.6}}}, "monoclinic (P2₁/c)": {"mean_static_permittivity": {"r²SCAN+rVV10": 17.4, "r²SCAN": 17.8, "PBEsol": 18.3, "LDA": 17.6, "HSE06": 17.2}, "static_permittivity's_principal_values": {"r²SCAN+rVV10": [14.7, 18.0, 19.7], "r²SCAN": [15.0, 18.2, 20.1], "PBEsol": [15.4, 18.8, 20.7], "LDA": [14.7, 18.1, 19.8], "HSE06": [14.8, 17.6, 19.2]}, "mean_optical_permittivity": {"r²SCAN+rVV10": 4.54, "r²SCAN": 4.51, "PBEsol": 4.91, "LDA": 4.94, "HSE06": 4.23}, "Hill_bulk_and_shear_moduli_GPa": {"r²SCAN+rVV10": [197, 94]}, "gap_eV": {"r²SCAN+rVV10": 4.4, "r²SCAN": 4.44, "PBEsol": 3.84, "LDA": 3.8, "HSE06": 5.59}, "lattice_constants_A": {"r²SCAN+rVV10": [5.281, 5.102, 5.145], "r²SCAN": [5.306, 5.121, 5.148], "PBEsol": [5.277, 5.102, 5.145], "LDA": [5.223, 5.056, 5.109], "HSE06": [5.304, 5.127, 5.142]}, "what_explains_them_in_r²SCAN+rVV10": {"angles_deg": [90.0, 90.0, 99.3], "volume_per_cation_site_A3": 34.2, "density_g_per_cm3": 8.809, "by_element": {"Al": {"coordination": 5.2, "bond_A": 1.923, "bader_charge_e": 2.59, "mean_born_charge_e": 3.32, "shift_against_O_pm_per_MV_per_cm": 0.56}, "Hf": {"coordination": 6.6, "bond_A": 2.12, "bader_charge_e": 2.72, "mean_born_charge_e": 5.1, "shift_against_O_pm_per_MV_per_cm": 0.51}, "Zr": {"coordination": 6.5, "bond_A": 2.124, "bader_charge_e": 2.68, "mean_born_charge_e": 5.17, "shift_against_O_pm_per_MV_per_cm": 0.51}, "O": {"coordination": 3.3, "bond_A": 2.109, "bader_charge_e": -1.37, "mean_born_charge_e": -2.54}}, "largest_shear_stress_that_the_held_shape_leaves_GPa": 0.9, "vacancies'_and_guest_anions'_sites": [{"what": "anion vacancy", "bonded_sites": ["Al", "Hf", "Zr"], "nearest_dopant_A": 2.1}], "effective_polar_frequency_per_cm": 347, "ions'_part_of_the_permittivity_33": {"linear": 13.4, "between fields of ±1 MV/cm": 13.4}}}}, "changes": {"from": "Hf0.75Zr0.25O2, stress-free", "the polar phase's mean static permittivity": {"r²SCAN+rVV10": 1.9, "r²SCAN": 1.5, "PBEsol": 2.0, "LDA": 2.2, "HSE06": 1.5, "methods_agree_on_the_sign": "yes"}, "the polar phase's e33, in C/m²": {"r²SCAN+rVV10": 0.03, "r²SCAN": 0.12, "PBEsol": -0.06, "LDA": 0.1, "HSE06": 0.14, "methods_agree_on_the_sign": "no"}, "the polar phase's d33 with its plane clamped, in pm/V": {"r²SCAN+rVV10": -0.24, "r²SCAN": 0.19, "PBEsol": -0.7, "LDA": 0.1, "HSE06": 0.22, "methods_agree_on_the_sign": "no"}, "the tetragonal phase's mean static permittivity": {"r²SCAN+rVV10": -25.8, "r²SCAN": -47.6, "PBEsol": -20.4, "LDA": -11.8, "HSE06": -26.3, "methods_agree_on_the_sign": "yes"}, "the monoclinic phase's mean static permittivity": {"r²SCAN+rVV10": -0.5, "r²SCAN": -0.4, "PBEsol": -0.5, "LDA": -0.4, "HSE06": -0.3, "methods_agree_on_the_sign": "yes"}}, "r²SCAN+rVV10_structure_of_the_polar_phase": {"cell_A": [[10.467, 0.0, 0.0], [0.0, 10.015, 0.0], [0.0, 0.0, 10.083]], "fractional_positions": {"Al": "0.0016 0.9978 0.9933; 0.7817 0.5037 0.7300", "Hf": "0.9853 0.9931 0.5004; 0.0162 0.7672 0.2417; 0.9872 0.4957 0.4978; 0.0040 0.2538 0.7516; 0.7609 0.9867 0.2564; 0.7307 0.7439 0.9832; 0.7345 0.7569 0.5014; 0.7682 0.4911 0.2540; 0.7380 0.2662 0.5114; 0.4898 0.9897 0.0013; 0.5141 0.7498 0.7474; 0.5189 0.7536 0.2491; 0.4748 0.4887 0.0049; 0.4856 0.4908 0.5040; 0.5103 0.2583 0.7502; 0.5228 0.2579 0.2565; 0.2645 0.9906 0.7549; 0.2704 0.9913 0.2513; 0.2360 0.7584 0.0018; 0.2325 0.7592 0.5002; 0.2649 0.4888 0.2541; 0.2277 0.2521 0.0012; 0.2347 0.2585 0.5037", "Zr": "0.0129 0.7617 0.7554; 0.9779 0.4933 0.9948; 0.0172 0.2543 0.2510; 0.7656 0.9895 0.7564; 0.7272 0.2730 0.9865; 0.4855 0.9923 0.5037; 0.2584 0.4922 0.7504", "O": "0.8627 0.8512 0.8729; 0.8844 0.8596 0.6216; 0.8638 0.8527 0.3697; 0.9017 0.9143 0.1189; 0.9278 0.5923 0.8153; 0.8179 0.5923 0.5702; 0.9356 0.5930 0.3174; 0.8170 0.5948 0.0795; 0.8443 0.3752 0.8616; 0.8875 0.3650 0.6244; 0.8678 0.3572 0.3754; 0.8795 0.3439 0.1175; 0.9170 0.1038 0.8679; 0.8275 0.1029 0.5930; 0.9266 0.0935 0.3282; 0.6114 0.8837 0.8727; 0.6357 0.8949 0.6249; 0.6172 0.8932 0.3731; 0.6486 0.8815 0.1218; 0.6823 0.6405 0.8120; 0.5644 0.6636 0.5654; 0.6830 0.6560 0.3236; 0.5635 0.6556 0.0676; 0.5919 0.3762 0.8901; 0.6426 0.4021 0.6416; 0.6192 0.3935 0.3832; 0.6314 0.3962 0.1309; 0.6730 0.1516 0.8268; 0.5702 0.1639 0.5737; 0.6873 0.1576 0.3334; 0.5999 0.1386 0.0896; 0.3642 0.8548 0.8767; 0.3829 0.8546 0.6272; 0.3672 0.8539 0.3754; 0.3952 0.8571 0.1251; 0.4281 0.5884 0.8236; 0.3172 0.5906 0.5696; 0.4339 0.5864 0.3200; 0.3103 0.5882 0.0756; 0.3505 0.3563 0.8765; 0.3839 0.3572 0.6268; 0.3692 0.3532 0.3789; 0.3841 0.3481 0.1284; 0.4299 0.0917 0.8284; 0.3201 0.0926 0.5776; 0.4362 0.0905 0.3236; 0.3258 0.0915 0.0729; 0.1104 0.9026 0.8857; 0.1344 0.8963 0.6284; 0.1147 0.8957 0.3770; 0.1508 0.8839 0.1325; 0.1797 0.6618 0.8243; 0.0687 0.6608 0.5732; 0.1802 0.6597 0.3202; 0.0586 0.6653 0.0644; 0.1015 0.3864 0.8742; 0.1324 0.3921 0.6251; 0.1190 0.3934 0.3760; 0.1324 0.3911 0.1242; 0.1746 0.1565 0.8217; 0.0679 0.1575 0.5765; 0.1838 0.1567 0.3269; 0.0674 0.1424 0.0782"}}, "notes_on_the_results": {"doubts": ["In every method the tetragonal cell has distorted with the cell's own period, and only 61 to 69% of the Hf and Zr that could have eight bonds keep them. That can halve its permittivity.", "In r²SCAN+rVV10 the tetragonal cell would deform if it were wholly free, so its permittivity is only that of a held cell. The other methods weren't tested for that."]}, "run_times": ["one phase's search with PET-MAD, and its r²SCAN+rVV10 relaxations in our DFT code, 6 runs (95 atoms): 594 to 2,128 s each on 8 vCPUs (AMD EPYC, Intel Xeon).", "r²SCAN+rVV10 relaxations and responses to fields and strains, for 3 phases, in our DFT code (95 atoms): 5,568 s on 16 vCPUs (Intel Xeon).", "the phases relaxed again in r²SCAN, in our DFT code, with steps from PET-MAD (95 atoms): 148 s on 8 vCPUs (AMD EPYC).", "r²SCAN relaxations and responses to fields and strains, for 3 phases, in our DFT code (95 atoms): 1,990 s on 16 vCPUs (Intel Xeon).", "the phases relaxed again in PBEsol, in our DFT code, with steps from PET-MAD (95 atoms): 111 s on 8 vCPUs (Intel Xeon).", "PBEsol relaxations and responses to fields and strains, for 3 phases, in our DFT code (95 atoms): 1,343 s on 16 vCPUs (AMD EPYC).", "the phases relaxed again in LDA, in our DFT code, with steps from PET-MAD (95 atoms): 110 s on 8 vCPUs (AMD EPYC).", "LDA relaxations and responses to fields and strains, for 3 phases, in our DFT code (95 atoms): 1,523 s on 16 vCPUs (Intel Xeon).", "HSE06 relaxations and responses to fields and strains, for 3 phases, in our DFT code (95 atoms): 490 s on one H100."]}